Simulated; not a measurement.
{"formula": "NbPd9Sn2", "space_group": "P4/mmm", "property": "plasma frequency and Fermi velocity", "method": {"name": "r²SCAN", "program": "The DFT code and BoltzTraP2 26.3.1", "known_error": "In our tests on 28 metals, its plasma frequencies missed the measured ones by 13% in the median and were mostly too high, most of all in the magnets Fe and FeSn, at 1.7 and 2.6 times the measured."}, "notes": ["BoltzTraP2 interpolated the bands from 270 irreducible k-points. The sums over the Fermi surface are at 300 K, without spin–orbit coupling. The plasma frequency is Drude's, unscreened. All electrons are taken to have one mean free path λ, which isn't calculated. Correlations that make electrons heavier are left out."], "structure": {"cell": {"a": 3.975, "c": 11.977}, "sites": [["Nb", "1a", 0, 0, 0], ["Pd", "1c", 0.5, 0.5, 0], ["Pd", "2e", 0, 0.5, 0.5], ["Pd", "2h", 0.5, 0.5, 0.3291], ["Pd", "4i", 0, 0.5, 0.1586], ["Sn", "2g", 0, 0, 0.335]], "relaxed_in": "r²SCAN", "starting_structure": "a calculated one from the Alexandria database"}, "values": {"plasma_frequency_eV": 2.29, "rms_fermi_velocity_1e5_m_per_s": 3.07, "resistivity_times_mean_free_path_1e-16_ohm_m2": 31.3, "lowest_plasma_frequency_eV": 1.78, "highest_plasma_frequency_eV": 2.5, "resistivity_times_mean_free_path_along_best_axis_1e-16_ohm_m2": 26.6, "resistivity_times_mean_free_path_along_worst_axis_1e-16_ohm_m2": 48.4}, "ground_state": {"method": "r²SCAN", "program": "dft", "energy_above_hull_meV_per_atom": 7, "magnetic_order": "none"}, "notes_on_the_results": {"notes": ["The plasma frequency is 2.50 eV in the ab plane and 1.78 along c, with a root mean square of 2.29. On their own k-mesh, these sums have 0.34 states per eV and atom at the Fermi level.", "The resistivity times λ is 26.6 × 10⁻¹⁶ Ω m² in the ab plane and 48.4 along c, with a harmonic mean of 31.3."]}, "run_times": {"this_property": ["r²SCAN single point with band energies (12 atoms, 256 k-points, bands at 56 k-points): 27 s on 4 vCPUs (AMD EPYC).", "r²SCAN single point with band energies, 4 runs (12 atoms, 256 k-points): from 12 s (bands at 126 k-points) to 26 s (bands at 320 k-points) on 16 vCPUs (AMD EPYC), summing to 76 s.", "BoltzTraP2, band interpolation and Boltzmann transport, 3 runs (12 atoms, 5 bands): from 3 s (56 irreducible k-points) to 3 s (270 irreducible k-points) on 4 vCPUs, summing to 9 s.", "Together these used 23 vCPU-minutes."]}}